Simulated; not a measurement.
{"formula": "PrAlO3", "space_group": "R-3c", "property": "relaxed structure and ground state", "method": {"name": "HSEsol", "program": "our DFT code", "in_general": "The crystal is relaxed with density functional theory in our DFT code, a plane-wave PAW code, using HSEsol, a hybrid of PBEsol with a quarter of exact exchange at short range, with spin. DFT starts from a learned potential's guess (PET-MAD or PET-OMat) where that lies near the starting structure, and from the starting structure too where the guess goes far. A few collinear magnetic orders are tried wherever a moment survives, and the relaxation keeps the starting symmetry unless such an order lowers it. All this is at 0 K, for perfectly ordered crystals, without zero-point energy, spin–orbit coupling, a Hubbard U or long-range dispersion forces. Here r²SCAN relaxes each crystal first and searches its magnetic orders. HSEsol then relaxes it again on a coarser k-mesh, and its energy is corrected to the usual mesh by the change that r²SCAN shows between the two. In HSE06, where we tested it, that leaves an error of about 2 meV per atom in an insulator, and up to 20 in a metal. Where both functionals give a crystal no moments and a gap of over 0.15 eV, and r²SCAN shows that the coarser mesh displaces its structure, that is corrected in the same way.", "caveats": ["Holding 4f in the core can leave false steps in formation energy against La and Lu, which keep it in the valence. We haven't measured them in HSEsol. A frozen 4f shell overstates the lanthanides' contraction. In our r²SCAN tests against measured cells, insulators' volumes were typically 2% too large with Pr or Nd and 1 to 2% too small with Dy to Tm, against 0.5% too large with Y, La or Lu.", "HSEsol keeps HSE06's screening length, which HSE06's authors chose partly by its agreement with 13 solids' measured band gaps, and this crystal may have been among them.", "Our PAW files hold the 4f electrons of Pr in the core, as those of a trivalent ion, so its 4f moments and levels are left out unless a method treats that shell by name."]}, "notes": ["Pr is calculated as trivalent, with its 4f electrons held in the core, so their moment and levels are left out. Its PAW file is pslibrary's, regenerated by Quantum ESPRESSO 7.5's atomic code with an added f projector that was set by agreement with VASP.", "Holding 4f in the core can leave false steps in formation energy against La and Lu, which keep it in the valence. We haven't measured them in HSEsol. A frozen 4f shell overstates the lanthanides' contraction. In our r²SCAN tests against measured cells, insulators' volumes were typically 2% too large with Pr or Nd and 1 to 2% too small with Dy to Tm, against 0.5% too large with Y, La or Lu."], "values": {"volume_Å3_per_atom": 10.47, "density_g_per_cm3": 6.85, "formation_energy_eV_per_atom": -3.499, "band_gap_eV": 5.47, "least_direct_gap_eV": 5.51, "magnetic_order_without_4f_moments": "none"}, "structure": {"cell": {"a": 5.308, "c": 12.87}, "sites": [["Pr", "6a", 0, 0, 0.25], ["Al", "6b", 0, 0, 0], ["O", "18e", 0.4576, 0, 0.25]], "relaxed_in": "HSEsol", "starting_structure": "a calculated one from the Materials Project", "before_relaxation": {"space_group": "R-3c", "cell": {"a": 5.348, "c": 12.972}, "sites": [["Pr", "6a", 0, 0, 0.25], ["Al", "6b", 0, 0, 0], ["O", "18e", 0.4575, 0, 0.25]]}}, "notes_on_the_results": {"notes": ["Relaxed PrAlO₃: space group R-3c, 10 atoms in the primitive cell, 10.47 Å³ per atom, 6.85 g/cm³", "Neighbours: Pr has 12 O (3 at 2.43, 6 at 2.65 and 3 at 2.88 Å) [PrO₁₂ cuboctahedron]. Al has 6 O at 1.88 Å [AlO₆ octahedron]. O has 2 Al at 1.88 Å (166° apart) and 4 Pr (1 at 2.43, 2 at 2.65 and 1 at 2.88 Å). The shortest Pr–Al distance is 3.22 Å, Pr–Pr 3.74 Å and Al–Al 3.74 Å.", "Formation energy: −3.499 eV per atom, from double hcp Pr (space group P6_3/mmc), fcc Al (space group Fm-3m) and O₂ molecules.", "Magnetism: no moments. Pr's 4f moment is left out, since its 4f electrons are held in the core.", "r²SCAN had relaxed the crystal to 10.75 Å³ per atom.", "Band gap (HSEsol): 5.47 eV, indirect, from the zone-boundary point k = (0, 0.5, 1) to Γ. The least direct gap is 5.51 eV, at Γ. On this structure r²SCAN's gap is 4.59 eV, and its least direct gap is 4.61 eV. Here k is in the reciprocal axes of the conventional cell."]}, "run_times": {"this_calculation": ["Our DFT code, r²SCAN single point, 4 runs (10 atoms): from 3 s (3×3×3 k-mesh) to 8 s (108 k-points, spin-polarised) on 4 vCPUs (AMD EPYC), summing to 21 s.", "Our DFT code, r²SCAN relaxation (10 atoms, 108 k-points, 6 steps): 9 s on 4 vCPUs (AMD EPYC).", "Our DFT code, HSEsol relaxation (10 atoms, 3×3×3 k-mesh, 6 steps): 28 s on 16 vCPUs (AMD EPYC).", "Our DFT code, r²SCAN single point with band energies, 2 runs (10 atoms, 108 k-points): 4 s (bands at 66 k-points) and 7 s (bands at 8 k-points) on 4 vCPUs (AMD EPYC).", "Our DFT code, HSEsol single point (10 atoms, 4×4×4 k-mesh): 7 s on 16 vCPUs (AMD EPYC).", "Together these used 12 vCPU-minutes."]}}